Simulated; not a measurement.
{"formula": "Sm2O3", "space_group": "Ia-3", "property": "lattice thermal conductivity", "of": {"temperature_K": 600}, "method": {"name": "the phonons' Boltzmann equation with three-phonon, four-phonon and isotope scattering, and wave-like tunnelling between branches, on forces from r²SCAN", "program": "Our DFT code, phono3py 4.13 and FourPhonon 1.3, with our own scripts for the force constants and the isotopes' scattering", "known_error": "In our test of r²SCAN near 300 K on 44 crystals that are bonded in three dimensions, it lay typically 13% above single crystals' measured values and 50% above polycrystals', and one in ten was off by a factor of 2. Our tests used an earlier version of our scripts."}, "notes": ["The conductivity is a mean over directions, for the perfect lattice as it is at 0 K, whether or not that survives to this temperature.", "The force constants were fitted to the forces in 36 randomly displaced supercells, with Born charges found by perturbation theory in our DFT code with r²SCAN.", "The strongest bonds set the cubic forces' share, which says little of a loosely held atom.", "The carriers' medians are weighted by the heat that each mode carries, and that of the free path needn't be the product of the other two. These medians follow whichever modes still carry the heat, so more scattering can raise them.", "Branches are counted from the lowest at each wavevector.", "The phonons' mesh has 125 wavevectors, and a listed mode's share of the heat is that of all its equivalent wavevectors together. The modes nearest Γ also stand for the longer waves that the mesh misses, so their shares, and those of the lowest frequencies, depend on the mesh.", "Tunnelling between branches is in the conductivity, and is left out of the shares of the heat and of the medians.", "The 4f levels of Sm, which scatter phonons and hold heat in a real crystal, are left out.", "An element's sites are numbered in the order in which the structure lists them.", "Wavevectors q are in the reciprocal axes of the conventional cell.", "Our tests of these vibrations against measurement had no crystal with a partly filled 4f shell in the core.", "The remaining notes are on the crystal's structure and ground state.", "Sm is calculated as trivalent, with its 4f electrons held in the core, so their moment and levels are left out. Its PAW file is pslibrary's, regenerated with an added f projector that was set by agreement with VASP.", "Sm's empty 4f level may really lie below the conduction band, and narrow the gap.", "The gap in r²SCAN is usually too narrow, unless a real 4f level lies inside it."], "structure": {"cell": {"a": 10.933}, "sites": [["Sm", "8a", 0, 0, 0], ["Sm", "24d", 0.2814, 0, 0.25], ["O", "48e", 0.0998, 0.1408, 0.6289]], "relaxed_in": "r²SCAN", "starting_structure": "a calculated one from the Materials Project"}, "values": {"conductivity_W_per_m_K": null, "isotopically_pure_conductivity_W_per_m_K": null, "conductivity_in_100_nm_grains_W_per_m_K": 3.4, "frequency_below_which_heat_is_carried_in_100_nm_grains_cm-1": {"50%": 56, "90%": 135}, "percent_of_heat_by_the_lowest_three_branches_in_100_nm_grains": 61, "lattice_thermal_diffusivity_mm2_per_s": null, "isochoric_heat_capacity_MJ_per_m3_K": 2.41, "heat_carriers": null, "frequency_below_which_heat_is_carried_cm-1": {"50%": 46, "90%": 108}, "percent_of_heat_by_frequency_cm-1": {"0 to 40": 27, "40 to 60": 41, "60 to 80": 12, "80 to 100": 7, "100 to 120": 4, "120 to 140": 4, "over 140": 5}, "percent_of_heat_by_branch": {"1": 30, "2": 23, "3": 22, "4": 1, "5": 2, "6": 5, "7 to 120": 17}, "modes_that_carry_the_most_heat": [{"branch": 3, "at": "q = (1/5, 1/5, 0)", "equivalent_wavevectors": 12, "frequency_cm-1": 48, "speed_km_per_s": 5.3, "lifetime_ps": 22, "percent_of_heat": 15.7}, {"branch": 1, "at": "q = (1/5, 1/5, 0)", "equivalent_wavevectors": 12, "frequency_cm-1": 22, "speed_km_per_s": 2.5, "lifetime_ps": 90, "percent_of_heat": 13.5}, {"branch": 2, "at": "q = (1/5, 1/5, 0)", "equivalent_wavevectors": 12, "frequency_cm-1": 26, "speed_km_per_s": 3.0, "lifetime_ps": 40, "percent_of_heat": 9.1}, {"branch": 1, "at": "q = (2/5, 1/5, 1/5)", "equivalent_wavevectors": 24, "frequency_cm-1": 40, "speed_km_per_s": 2.6, "lifetime_ps": 27, "percent_of_heat": 6.8}, {"branch": 2, "at": "q = (2/5, 1/5, 1/5)", "equivalent_wavevectors": 24, "frequency_cm-1": 41, "speed_km_per_s": 2.6, "lifetime_ps": 21, "percent_of_heat": 5.1}, {"branch": 3, "at": "q = (2/5, 0, 0)", "equivalent_wavevectors": 6, "frequency_cm-1": 65, "speed_km_per_s": 5.1, "lifetime_ps": 17, "percent_of_heat": 4.5}, {"branch": 6, "at": "q = (2/5, 1/5, 1/5)", "equivalent_wavevectors": 24, "frequency_cm-1": 80, "speed_km_per_s": 3.8, "lifetime_ps": 7.9, "percent_of_heat": 4.2}, {"branch": 1, "at": "q = (2/5, 2/5, 0)", "equivalent_wavevectors": 12, "frequency_cm-1": 43, "speed_km_per_s": 2.3, "lifetime_ps": 25, "percent_of_heat": 2.2}], "heat_capacity_weighted_anharmonic_linewidth_percent_of_frequency": 3.4, "cubic_forces_at_classical_thermal_displacements_percent_of_harmonic": 21, "four_phonon_percent_of_heat_carrying_phonons_scattering": null, "tunnelling_percent_of_conductivity": null}, "ground_state": {"method": "r²SCAN", "program": "our DFT code", "energy_above_hull_meV_per_atom": 0, "magnetic_order_without_4f_moments": "none"}, "notes_on_the_results": {"notes": ["The isotopes' scattering is by Tamura's formula, with each atom's density of modes from our own sum over 8,333 wavevectors, in place of phono3py's widths. The Boltzmann equation's time includes two further solutions that were made as checks.", "The bulk crystal's conductivity isn't settled, since in the relaxation-time approximation it changes by 13% between a coarser mesh of phonons and this one. That goes for the figures that rest on it too, and the value in grains and the shares of the heat are only rough.", "The conductivity would be 5% higher without four-phonon scattering, and 1% higher in the relaxation-time approximation.", "Our own correction for the longest sound waves, which phono3py's mesh samples poorly, gives 17% of the conductivity.", "The grains' walls are taken to scatter every phonon. The conductivity in grains includes 0.83 W/(m K) of tunnelling, which was calculated again with the walls' scattering added to the modes' widths.", "Tunnelling isn't calculated again for the mean values without four-phonon scattering and with one isotope of each element, but is held at 0.83 W/(m K).", "By the fitted force constants, the lowest optical mode at Γ is 79 cm⁻¹, with 96% of its kinetic energy on Sm (71% on Sm1 and 25% on Sm2); and the lowest mode of the waves that double the cell, at N, is 52 cm⁻¹, moving the atoms mostly across the wavevector, with 89% of its kinetic energy on Sm (63% on Sm2 and 26% on Sm1) and 11% on O. A mode can be low because its atoms are heavy, so these shares needn't show which atom is held most loosely.", "A separate calculation of its harmonic spectrum, by frozen waves, found no imaginary mode at its own wavevectors."]}, "run_times": {"this_property": ["Drawing of randomly displaced supercells: 4 s on 4 vCPUs (AMD EPYC).", "Our DFT code, r²SCAN single point, 40 runs: from 16 s (120 atoms, 2 k-points) to 96 s (200 atoms, 4 k-points) on 16 vCPUs (AMD EPYC), summing to 25 min.", "Our DFT code, r²SCAN DFPT permittivity and Born charges with their ground state (40 atoms, 3×3×3 k-mesh): 1.9 min on 16 vCPUs (AMD EPYC).", "phono3py and FourPhonon, phonon Boltzmann transport with three-phonon scattering and randomly sampled four-phonon processes, after a fit of force constants to given forces (40 atoms, 125 three-phonon q-points): 7.2 min on 16 vCPUs (Intel Xeon).", "Together these used 9.0 vCPU-hours."]}}